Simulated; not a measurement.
{"formula": "Sr2SnAsP", "space_group": "P2_1/m", "property": "relaxed structure and formation energy", "method": {"name": "r²SCAN+rVV10", "program": "dft"}, "notes": ["A learned potential took the relaxation's first steps, and DFT finished it. No distortion of lower symmetry was looked for, except any that an order of spins or orbitals brings, so the crystal may be unstable against one.", "The values with spin–orbit coupling rest on a further run, with no atom moved. All the others leave it out.", "The hull is built from a list of measured and predicted phases of these elements, in the same method. Most of those were relaxed by a learned potential and then loosely by DFT, which in a few left the potential's cell as it was.", "A label such as Sr1 counts that element's sites, in the structure's order.", "Our list of phases has no other structure of this formula, so none was compared."], "caution": "Some of these results are doubtful; see the notes after them.", "values": {"formation_energy_eV_per_atom": -0.981, "energy_above_hull_meV_per_atom": 85, "cohesive_energy_eV_per_atom": 3.77, "band_gap_eV": 0.54, "gap_is_direct": false, "least_direct_gap_eV": 0.82, "density_g_per_cm3": 4.38, "volume_Å3_per_atom": 30.35, "magnetic_order": "none", "formation_energy_with_spin_orbit_eV_per_atom": -0.98, "band_gap_with_spin_orbit_eV": 0.54, "least_direct_gap_with_spin_orbit_eV": 0.82, "dimensions_of_bonding": 3, "is_polar": false, "nearest_neighbours_Å": {"Sn–P": 2.62, "Sn–As": 2.71, "Sr–P": 2.92}, "neighbours": {"Sr1": "2 P at 3.03 Å and 4 As (2 at 3.19 and 2 at 3.38 Å) [SrP₂As₄ octahedron, angles 82 to 100°]", "Sr2": "3 P (1 at 2.92 and 2 at 2.99 Å) [SrP₃, with angles of 91 and 100°]", "Sn": "1 P at 2.62 Å and 2 As at 2.71 Å [SnPAs₂ trigonal pyramid]", "As": "2 Sn at 2.71 Å (104° apart) and 4 Sr (2 at 3.19 and 2 at 3.38 Å)", "P": "1 Sn at 2.62 Å and 5 Sr (1 at 2.92, 2 at 2.99 and 2 at 3.03 Å)"}, "shortest_distances_of_other_pairs_Å": {"Sr–Sn": 3.42, "Sr–Sr": 3.82}, "lowest_mixture_of_other_formulas": [{"formula": "SrSnP", "space_group": "P4/nmm", "share_of_atoms": 0.353, "formation_energy_eV_per_atom": -0.893, "structure_is_from": "the Materials Project"}, {"formula": "Sr14Sn3As12", "space_group": "R3", "share_of_atoms": 0.341, "formation_energy_eV_per_atom": -1.241, "structure_is_from": "the Materials Project"}, {"formula": "Sr5Sn2P6", "space_group": "Pbam", "share_of_atoms": 0.178, "formation_energy_eV_per_atom": -1.051, "structure_is_from": "the Materials Project"}, {"formula": "Sr5Sn2As6", "space_group": "Pbam", "share_of_atoms": 0.128, "formation_energy_eV_per_atom": -1.099, "structure_is_from": "the Materials Project"}], "energy_above_that_mixture_meV_per_atom": 85}, "structure": {"cell": {"a": 6.763, "b": 4.283, "c": 10.916, "beta": 106.29}, "sites": [["Sr", "2e", 0.1838, 0.25, 0.3844], ["Sr", "2e", 0.7771, 0.25, 0.0197], ["Sn", "2e", 0.334, 0.25, 0.7642], ["As", "2e", 0.6866, 0.25, 0.391], ["P", "2e", 0.977, 0.25, 0.8144]], "relaxed_in": "r²SCAN+rVV10", "before_relaxation": {"source": "a calculated one from the Alexandria database", "space_group": "P2_1/m", "cell": {"a": 6.849, "b": 4.327, "c": 10.996, "beta": 106.32}, "sites": [["Sr", "2e", 0.1781, 0.25, 0.3824], ["Sr", "2e", 0.7786, 0.25, 0.019], ["Sn", "2e", 0.3361, 0.25, 0.7646], ["As", "2e", 0.6829, 0.25, 0.3919], ["P", "2e", 0.9802, 0.25, 0.8155]]}}, "notes_on_the_results": {"notes": ["With a gap as narrow as this crystal's, r²SCAN+rVV10 can put the wrong valley lowest, as it does in Ge.", "Through its 4 As and 2 P, Sr1 shares edges with 7 Sr and 3 Sn, and corners with 6 Sr (Sr–P/As–Sr 114 to 178°) and 4 Sn. Through its 3 P, Sr2 shares edges with 3 Sr, and corners with 6 Sr (Sr–P–Sr 91 to 166°) and 3 Sn. Through its 2 As and 1 P, Sn shares edges with 3 Sr, and corners with 7 Sr and 2 Sn (Sn–As–Sn 104°).", "The formation energy is relative to fcc Sr (ferromagnetic in r²SCAN+rVV10, unlike the real metal; the moments lower that metal by about 8 meV per Sr atom), grey Sn, grey As and black P (measured enthalpies usually start from red P or else from white P, which lies higher).", "No moments survive from a start with parallel spins.", "The band gap is indirect, from the zone-boundary point k = (0.5, 0, −0.5) to the zone-boundary point k = (0.5, 0, 0). At their nearest, the two edges' k-points lie 0.30 Å⁻¹ apart. The least direct gap lies at a point near k = (0.52, 0, −0.25). Here k is in the reciprocal axes of the conventional cell.", "At its size, the gap in r²SCAN+rVV10 is typically 20 to 40% too narrow, by our tests, and can be under half the real one."], "on_the_method": {"known_error": "On compounds with a large volume per atom in our tests, it missed measured formation enthalpies by 0.06 eV per atom and volumes by 1.7% on average. Its competing phases and elements may have used any of our builds. Put on one zero, their energies agreed within 0.13 meV per atom in nine of ten, but about one magnetic run in fifty ended in another state."}}, "run_times": {"relaxation_and_ground_state": ["The learned potential PET-MAD, first guess at the structure, which DFT may not use (10 atoms): 14 s on 4 vCPUs (AMD EPYC).", "r²SCAN+rVV10 single point, 2 runs (10 atoms, 36 k-points): 8 s and 18 s (spin-polarised) on 4 vCPUs (AMD EPYC).", "r²SCAN+rVV10 single point (10 atoms, 140 k-points): 10 s on 16 vCPUs (AMD EPYC).", "r²SCAN+rVV10 relaxation (10 atoms, 60 k-points, 7 steps): 15 s on 16 vCPUs (AMD EPYC).", "r²SCAN+rVV10 single point with band energies, 2 runs (10 atoms, 80 k-points): 9 s (bands at 149 k-points) and 11 s (bands at 59 k-points) on 16 vCPUs (AMD EPYC).", "r²SCAN+rVV10 single point with band energies (10 atoms, 80 k-points, bands at 11 k-points): 12 s on 4 vCPUs (AMD EPYC).", "r²SCAN+rVV10+SOC single point with band energies (10 atoms, 36 k-points, bands at 13 k-points): 14 s on 16 vCPUs (AMD EPYC).", "Together these used 19 vCPU-minutes."]}}